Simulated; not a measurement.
{"formula": "La4Bi2SbN2", "space_group": "C2/m", "property": "electric field gradients and quadrupole couplings", "method": {"name": "r²SCAN+rVV10", "program": "dft", "known_error": "In our tests on 74 crystals, 83 quadrupole couplings of various elements lay typically 10% from the measured ones, and within 25% four times in five, though small ones can be far off."}, "notes": ["The gradients are for atoms at rest. Vzz is the tensor's principal value of largest size. A coupling is the size of eQVzz/h, for the isotope's tabulated quadrupole moment Q (Stone, IAEA, INDC(NDS)-0833, 2021, and for Bi arXiv:2503.19488). A site's number counts its element's sites in the structure's order. The gradients are calculated with harder PAW data than usual, which can change the gradients at elements other than Bi by about a tenth.", "Spin–orbit coupling is left out, which can move the gradients at and beside Bi and Sb. In our tests it moved some heavy elements' by next to nothing, and Bi's in Bi₂Se₃ by over half."], "caution": "Some of these results are doubtful; see the notes after them.", "structure": {"cell": {"a": 18.046, "b": 4.142, "c": 7.571, "beta": 113.72}, "sites": [["La", "4i", 0.2221, 0, 0.2787], ["La", "4i", 0.4437, 0, 0.6426], ["Bi", "4i", 0.121, 0, 0.7718], ["Sb", "2a", 0, 0, 0], ["N", "4i", 0.3175, 0, 0.6155]], "relaxed_in": "r²SCAN+rVV10", "starting_structure": "a calculated one from the Alexandria database"}, "values": {"sites": {"La1": {"Vzz_1e21_V_per_m2": 12.6, "asymmetry": 0.26, "isotope": "139La", "quadrupole_coupling_size_MHz": 62.6, "highest_NQR_line_MHz": 13.3}, "La2": {"Vzz_1e21_V_per_m2": -12.2, "asymmetry": 0.13, "isotope": "139La", "quadrupole_coupling_size_MHz": 60.9, "highest_NQR_line_MHz": 13.0}, "Bi": {"Vzz_1e21_V_per_m2": -53.1, "asymmetry": 0.49, "Vzz_axis": "at 88° to its shortest bond (to Sb)", "isotope": "209Bi", "quadrupole_coupling_size_MHz": 542, "highest_NQR_line_MHz": 88.5}, "Sb": {"Vzz_1e21_V_per_m2": 56.8, "asymmetry": 0.07, "isotope": "121Sb", "quadrupole_coupling_size_MHz": 746, "highest_NQR_line_MHz": 224}, "N": {"Vzz_1e21_V_per_m2": -1.32, "asymmetry": 0.42, "isotope": "14N", "quadrupole_coupling_size_MHz": 0.653, "highest_NQR_line_MHz": 0.558}}}, "ground_state": {"method": "r²SCAN+rVV10", "program": "dft", "energy_above_hull_meV_per_atom": 69, "magnetic_order": "none"}, "notes_on_the_results": {"notes": ["By Löwdin's projections, Bi's p orbital along the axis of Vzz holds 1.39 electrons, and the two across it 1.16 each on average. These counts move charge from anions to cations, so they compare only between sites with like neighbours, and to about 0.03 electron. In our tests such counts followed large changes of a gradient, but not always those of about 10%.", "At La1, La2, Sb and N, a coarser mesh of k-points may change the gradient by up to a quarter, or by 0.04 × 10²¹ V/m² where it is small.", "The remaining notes are on the crystal's structure and ground state.", "Spin–orbit coupling takes the ground state's density of states at the Fermi level from 0.14 to 0.18 per eV per atom."]}, "run_times": {"this_property": ["r²SCAN+rVV10 single point with electric field gradients, 2 runs (9 atoms, 800 eV cutoff): 82 s (800 k-points) and 2.1 min (1,760 k-points) on 16 vCPUs (AMD EPYC).", "r²SCAN+rVV10 single point (9 atoms, 405 k-points): 23 s on 16 vCPUs (AMD EPYC).", "Together these used 62 vCPU-minutes."]}}